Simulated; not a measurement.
{"formula": "Zr2Pt3Al5", "space_group": "Cmc2_1", "property": "relaxed structure and formation energy", "method": {"name": "r²SCAN", "program": "dft", "known_error": "On alloys and other crystals with few anions or none in our tests, it missed measured formation enthalpies by 0.05 eV per atom and volumes by 1.5% on average. Its competing phases and elements may have used any of our builds. Put on one zero, their energies agreed within 0.13 meV per atom in nine of ten, but about one magnetic run in fifty ended in another state."}, "notes": ["A learned potential took the relaxation's first steps, and DFT finished it. No distortion of lower symmetry was looked for, except any that an order of spins or orbitals brings, so the crystal may be unstable against one.", "The values with spin–orbit coupling rest on a further run, with no atom moved. All the others leave it out.", "The hull is built from a list of measured and predicted phases of these elements, in the same method. Most of those were relaxed by a learned potential and then loosely by DFT, which in a few left the potential's cell as it was.", "In our tests the cohesive energies of 22 transition metals missed by 0.4 eV per atom on average, and a compound carries its elements' errors in proportion.", "The states at the Fermi level are averaged over about 0.1 eV.", "A label such as Zr1 counts that element's sites, in the structure's order.", "The formation energy is relative to ω-Zr (lower in r²SCAN than its usual form), fcc Pt and fcc Al.", "Our list of phases has no other structure of this formula, so none was compared."], "values": {"formation_energy_eV_per_atom": -1.042, "energy_above_hull_meV_per_atom": 14, "cohesive_energy_eV_per_atom": 5.68, "band_gap_eV": 0.0, "states_at_fermi_level_per_eV_per_atom": 0.37, "unenhanced_sommerfeld_coefficient_mJ_per_K2_per_mol_of_atoms": 0.86, "density_g_per_cm3": 8.86, "volume_Å3_per_atom": 16.91, "magnetic_order": "none", "formation_energy_with_spin_orbit_eV_per_atom": -1.039, "band_gap_with_spin_orbit_eV": 0.0, "states_at_fermi_level_with_spin_orbit_per_eV_per_atom": 0.39, "dimensions_of_bonding": 3, "is_polar": true, "nearest_neighbours_Å": {"Pt–Al": 2.5, "Zr–Pt": 2.7, "Zr–Al": 2.93}, "neighbours": {"Zr1": "5 Pt (1 at 2.70, 2 at 2.85 and 2 at 3.08 Å), 8 Al at 2.94 to 3.26 Å and 2 Zr at 3.47 Å", "Zr2": "10 Al at 2.93 to 3.38 Å and 4 Pt (2 at 3.02 and 2 at 3.25 Å)", "Pt1": "6 Al at 2.51 to 2.70 Å and 3 Zr (1 at 2.70 and 2 at 3.02 Å)", "Pt2": "7 Al at 2.50 to 2.55 Å and 2 Zr at 3.25 Å", "Pt3": "5 Al (2 at 2.50, 2 at 2.57 and 1 at 2.59 Å) and 4 Zr (2 at 2.85 and 2 at 3.08 Å)", "Al1": "3 Pt (2 at 2.50 and 1 at 2.56 Å), 5 Al (1 at 2.83, 2 at 3.11 and 2 at 3.24 Å) and 4 Zr (2 at 2.94 and 2 at 3.08 Å)", "Al2": "4 Pt (1 at 2.51, 1 at 2.53 and 2 at 2.55 Å), 5 Al (1 at 2.75, 2 at 2.94 and 2 at 3.12 Å) and 3 Zr (2 at 3.05 and 1 at 3.19 Å)", "Al3": "3 Pt (1 at 2.50 and 2 at 2.51 Å), 4 Al (1 at 2.75, 1 at 2.83 and 2 at 2.94 Å) and 3 Zr (2 at 2.93 and 1 at 3.19 Å)", "Al4": "4 Pt (1 at 2.52, 1 at 2.57 and 2 at 2.70 Å), 5 Al (1 at 2.82, 2 at 3.12 and 2 at 3.24 Å) and 3 Zr (2 at 3.26 and 1 at 3.38 Å)", "Al5": "4 Pt (2 at 2.54, 1 at 2.57 and 1 at 2.59 Å), 3 Al (1 at 2.82 and 2 at 3.11 Å) and 5 Zr (2 at 2.94, 1 at 3.08 and 2 at 3.17 Å)"}, "lowest_mixture_of_other_formulas": [{"formula": "Zr6Pt7Al16", "space_group": "Fm-3m", "share_of_atoms": 0.512, "formation_energy_eV_per_atom": -1.0, "structure_is_from": "the Materials Project"}, {"formula": "ZrPtAl", "space_group": "P-62c", "share_of_atoms": 0.282, "formation_energy_eV_per_atom": -1.139, "structure_is_from": "the Materials Project"}, {"formula": "Pt2Al3", "space_group": "P-3m1", "share_of_atoms": 0.206, "formation_energy_eV_per_atom": -1.083, "structure_is_from": "the Materials Project"}], "energy_above_that_mixture_meV_per_atom": 14}, "structure": {"cell": {"a": 4.176, "b": 24.406, "c": 6.636}, "sites": [["Zr", "4a", 0, 0.0205, 0], ["Zr", "4a", 0, 0.3272, 0.0224], ["Pt", "4a", 0, 0.1068, 0.7453], ["Pt", "4a", 0, 0.2747, 0.5434], ["Pt", "4a", 0, 0.4508, 0.7735], ["Al", "4a", 0, 0.1, 0.361], ["Al", "4a", 0, 0.2069, 0.8325], ["Al", "4a", 0, 0.2115, 0.2462], ["Al", "4a", 0, 0.3771, 0.4974], ["Al", "4a", 0, 0.4477, 0.1611]], "relaxed_in": "r²SCAN", "before_relaxation": {"source": "a calculated one from the Alexandria database", "space_group": "Cmc2_1", "cell": {"a": 4.206, "b": 24.532, "c": 6.648}, "sites": [["Zr", "4a", 0, 0.02, 0], ["Zr", "4a", 0, 0.3272, 0.0201], ["Pt", "4a", 0, 0.1068, 0.7439], ["Pt", "4a", 0, 0.2749, 0.5398], ["Pt", "4a", 0, 0.4508, 0.7744], ["Al", "4a", 0, 0.1007, 0.3571], ["Al", "4a", 0, 0.207, 0.8279], ["Al", "4a", 0, 0.2108, 0.2431], ["Al", "4a", 0, 0.3774, 0.4975], ["Al", "4a", 0, 0.448, 0.1628]]}}, "notes_on_the_results": {"notes": ["The relaxed crystal is itself among the listed phases, one from Alexandria.", "No lower state came from starting with parallel or opposed spins."]}, "run_times": {"relaxation_and_ground_state": ["The learned potential PET-MAD, first guess at the structure, which DFT may not use (20 atoms): 10 s on 4 vCPUs (AMD EPYC).", "r²SCAN single point, 2 runs (20 atoms): 31 s (36 k-points, spin-polarised) and 31 s (120 k-points, light settings) on 4 vCPUs (AMD EPYC).", "r²SCAN single point, 10 runs: from 13 s (20 atoms, 192 k-points, light settings) to 1.8 min (40 atoms, 96 k-points, spin-polarised, light settings) on 16 vCPUs, summing to 5.3 min.", "r²SCAN relaxation (20 atoms, 120 k-points, 6 steps): 29 s on 16 vCPUs (AMD EPYC).", "r²SCAN single point with band energies (20 atoms, 144 k-points, bands at 125 k-points): 29 s on 16 vCPUs (AMD EPYC).", "r²SCAN single point with density of states (20 atoms, 100 k-points, 800-point k-mesh for the density of states): 23 s on 16 vCPUs (AMD EPYC).", "r²SCAN+SOC single point with density of states (20 atoms, 100 k-points, 800-point k-mesh for the density of states): 2.1 min on 16 vCPUs (AMD EPYC).", "Together these used 2.4 vCPU-hours."]}}